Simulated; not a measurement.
{"property": "capture of carriers at a defect's level", "host": "monoclinic HfO₂", "formula": "HfO2", "space_group": "P2_1/c", "defect": "Zr on a site of Hf next to an interstitial Cu", "symbol": "Zr_Hf–Cu_i", "level": "(+2/+1)", "method": "Every value is calculated by DFT, and not measured, in our plane-wave PAW DFT code. Each is under its method's name: the screened hybrid HSE06; DD-r²SCAN, which is r²SCAN with a share of 1/ε∞ = 0.22 of unscreened exact exchange; the middle-range hybrid HISS; or plain r²SCAN, whose gap is too narrow. The cell has 144 sites, on r²SCAN's lattice, with one mean-value k-point and smooth cutoffs centred on 510 eV (HSE06 and HISS) and 540 eV (DD-r²SCAN and r²SCAN). Each charge's start came from a search of many sites, shapes and spins in r²SCAN and HSE06, on an earlier build. HSE06 relaxed those starts. To find two states that a downhill path joins, one charge's structure is then given the other charge and relaxed. Each method relaxed both states at those spins, and followed each along the line through the minima, with closed shells kept unpolarised. Lower electronic states were searched for at both minima's structures, and not at the other points. The points take a looser SCF tolerance than the default, which moved a test's energy by under 0.2 meV. Where the carrier leaves its orbital on the defect, the difference of the two curves is extended as a straight line. Levels have Kumagai and Oba's correction (Phys. Rev. B 89, 195205), and count from that method's own band edges. The ions beyond the cell are added, as a second vibration that a point charge displaces, to the relaxation energies, Huang–Rhys factors, light, barriers and cross-sections. Cross-sections follow Alkauskas, Yan and Van de Walle (Phys. Rev. B 90, 075202), on each method's anharmonic curves. All take HSE06's electron–phonon coupling with the bands within 26 meV of the edge, uncorrected for the cell's charge, and a point charge's Sommerfeld factor at HSE06's harmonic mean mass. That analysis is by our own code. There is no spin–orbit coupling, dispersion term, vibrational entropy or narrowing of the gap by vibrations.", "lab_check": {"result": "This kind missed most of the marks that were set before it was compared with measurements. Only its levels passed. The figures are HSE06's, mostly for Si, Ge and GaN, and no gate oxide or silicon nitride was checked.", "levels": "Passed in HSE06 and DD-r²SCAN, and missed in the other two. 55 of 57 were found, and missed by 0.13 eV on average (10% of the gap), and by up to 0.67. DD-r²SCAN's missed by 0.13, HISS's by 0.18 and r²SCAN's by 0.28. Differences within a host missed by 0.14 eV, which is 90% of their mean size, though those over 0.2 eV had the right sign in 93% of pairs. The only three in oxides (Ga₂O₃ and ZnO) were all about 0.4 eV too shallow (34 to 71% of their depth). HSE06's gaps of GaN and AlN are 8% too narrow, and the other hybrids' 5 to 16% too wide. Oxides' gaps may be further off.", "relaxation_energies": "Missed. 20 were too large by 0.17 eV on average (53% of the measured mean), as an offset and not a factor, and the other hybrids' were larger still. In GaN about 0.07 eV of that comes from how the measured ones are defined. Changes within a host were good to 28%, and those over 0.1 eV had the right sign in 96% of pairs. Ten phonon energies were 37% too low, largely as they leave out the ions beyond the cell.", "light": "Missed. All 16 energies were too low, by 0.45 eV on average (17%; DD-r²SCAN's missed by 12% and HISS's by 11%) and by up to 1.3 in ZnO, though changes over 0.2 eV within a host all had the right sign. Ten widths in GaN were within 11% on average, but their order was unreliable.", "cross_sections": "Missed badly. 30 of 44 got a value. The 16 that release under three times their relaxation energy were off by a median factor of 10, and by up to 10⁵. The other 14 were off by a median factor of about 6,000, and by up to 10¹⁰ or more, nearly all too low, as were all 7 at attractive centres.", "barriers": "Missed. The cross-sections' own had a value for only 11, which missed by 0.02 eV on average, or as much as their size. Of the 16 classical barriers on the curves, 8 were under 0.1 eV, and the rest were 0.12 to 2.3 eV. So a high barrier or a small cross-section here doesn't show that the real capture is slow."}, "known_error": "A random sample, of 69 levels of 25 defects, was repeated in HSE06 in a cell about twice as large, at one k-point. In gaps over 2 eV the levels moved by 0.3% of the gap on average, the relaxation energies by 1.5% of their mean and the barriers by 5% of theirs. In narrower gaps those were 1.3%, 7% and 27%, the last mostly in a few cases. Cross-sections typically moved under twofold, but at worst by over 10⁵ (in Ge). By the later, fuller set of those repeats, about one in nine distances between the minima, and one in seven Huang–Rhys factors, moved by 10% or more. Searching 26 crossings in all coordinates changed their barriers by about 20% of their mean, and lowered 5 by over 0.1 eV. In a small cell, VASP's HSE06 repeated 172 sums of the two relaxation energies to 0.3% of their mean in the wider gaps, and to 0.5% in the narrower. In one more it ended in another electronic state, and was 55% higher. A barrier that rests on an extended curve is rough. Searching 61 defects again, with three times the random moves, found a lower state at 7 of their 183 stable charges (4%).", "definitions": "Q is the mass-weighted distance along the straight line from the higher charge's minimum (x = 0) to the lower's (x = 1). A charge's relaxation energy is its energy at the other's structure above its own minimum. Its phonon energy is from the cell's curvature along Q about that minimum, and its Huang–Rhys factor counts the phonons in its relaxation. A barrier on the curves is the least classical energy at which the two states meet, with the carrier at its band's edge. Tunnelling or a crossing off the line can make a real activation energy far lower, and a repulsive centre's field adds to it. Marcus's is (released − λ)²/4λ, for the mean relaxation energy λ, where the two are within twofold. A capture is inverted if it releases more than the final charge's relaxation energy. Light's energies are vertical ones, between the level and that band's edge. They're given where they lie in the gap and both charges keep the carrier on the defect, and don't show that it glows. A width is at half height, for a Gaussian. It takes one vibration along the line for all those in the cell, and so is narrower than they would give wherever soft and stiff ones both take part. A cross-section is for direct capture by many phonons alone, into one final structure, and is the coefficient over √(3kT/m), with the density-of-states mass. It leaves out capture through excited or hydrogen-like states, other vibrations, Auger capture and light, so a real one can be far larger. The carrier is taken to be in its band, though many oxides trap holes by themselves. A host's atom between the sites, with an empty site beside it, has sometimes just swung aside by about 1 Å, with its bonds whole. A small v is a vacancy.", "notes_with_values_in_HSE06_unless_they_name_another_method": ["In this host HSE06 traps a hole with no defect, about 0.11 eV from its band's edge. So a defect binds one only by as much as its level is deeper than that.", "Some of these results are doubtful; see the notes after them."], "band_gap_eV": {"HSE06": 5.72, "DD-r²SCAN": 6.58, "HISS": 6.58, "r²SCAN": 4.59}, "level_above_valence_band_eV": {"HSE06": 2.46, "DD-r²SCAN": 3.07, "HISS": 3.01, "r²SCAN": 1.71}, "distance_between_the_minima_u½Å": {"HSE06": 8.58, "DD-r²SCAN": 8.52, "HISS": 8.36, "r²SCAN": 9.03}, "longest_move_of_an_atom_Å": {"HSE06": 0.94, "DD-r²SCAN": 0.93, "HISS": 0.92, "r²SCAN": 1.0}, "part_of_each_relaxation_energy_from_ions_beyond_the_cell_eV": 0.28, "states": [{"charge": 2, "net_spin_μB": 1, "structure_in_HSE06": "One Cu lies between the sites, with 4 O at 1.90 to 1.91 Å and 2 Hf at 2.55 Å. Those two atoms are 3.79 Å apart.", "relaxation_is_a_rough_one_from_an_extended_curve_in": "r²SCAN", "relaxation_energy_eV": {"HSE06": 1.91, "DD-r²SCAN": 2.0, "HISS": 2.06, "r²SCAN": 1.75}, "phonon_energy_meV": {"HSE06": 21, "DD-r²SCAN": 22, "HISS": 22, "r²SCAN": 21}, "Huang_Rhys_factor": {"HSE06": 80.0, "DD-r²SCAN": 82.0, "HISS": 84.0, "r²SCAN": 73.0}}, {"charge": 1, "net_spin_μB": 0, "structure_in_HSE06": "One Zr lies on a 7-fold site of Hf, with 7 O at 2.04 to 2.25 Å. One Cu lies between the sites, with 5 O at 1.92 to 2.47 Å and 3 Hf at 2.56 to 2.71 Å. Those two atoms are 4.54 Å apart.", "relaxation_energy_eV": {"HSE06": 1.46, "DD-r²SCAN": 1.49, "HISS": 1.56, "r²SCAN": 1.34}, "phonon_energy_meV": {"HSE06": 16, "DD-r²SCAN": 16, "HISS": 17, "r²SCAN": 17}, "Huang_Rhys_factor": {"HSE06": 76.0, "DD-r²SCAN": 77.0, "HISS": 81.0, "r²SCAN": 67.0}}], "electron_capture": {"reaction": "Zr_Hf–Cu_i(+2) + e⁻ → Zr_Hf–Cu_i(+1)", "centre": "attractive", "energy_released_eV": {"HSE06": 3.26, "DD-r²SCAN": 3.51, "HISS": 3.56, "r²SCAN": 2.87}, "barrier_on_the_curves_eV": {"DD-r²SCAN": "over 2.5"}, "Marcus's_barrier_eV": {"HSE06": 0.37, "DD-r²SCAN": 0.45, "HISS": 0.42, "r²SCAN": 0.29}, "emitted_light_eV": {"HSE06": 1.8, "DD-r²SCAN": 2.03, "HISS": 2.0, "r²SCAN": 1.53}, "its_width_at_0_K_eV": {"HSE06": 0.41, "DD-r²SCAN": 0.41, "HISS": 0.42, "r²SCAN": 0.39}, "absorbed_light_that_frees_the_carrier_eV": {"HSE06": 5.18, "DD-r²SCAN": 5.51, "HISS": 5.62}, "doubts_on_the_cross_section": "With the coupling at Zr_Hf–Cu_i(+2) instead, HSE06 gives under 1e-24 cm². An attractive centre often captures much faster through its hydrogen-like states.", "direct_multiphonon_cross_section_at_300_K_cm²": {"HSE06": 6.3e-23, "DD-r²SCAN": "under 1e-24", "HISS": 1.3e-24, "r²SCAN": 8.1e-21}, "in_HSE06": {"coupling_eV_per_u½Å": 0.03, "coupling_taken_at": "Zr_Hf–Cu_i(+1)", "Sommerfeld_factor_at_300_K": 21.0, "coefficient_at_300_K_cm³_per_s": 5.9e-16, "cross_section_cm²": {"150 K": 2.6e-23, "450 K": 3.2e-22}, "its_activation_energy_near_300_K_eV": 0.07}}, "hole_capture": {"reaction": "Zr_Hf–Cu_i(+1) + h⁺ → Zr_Hf–Cu_i(+2)", "centre": "repulsive", "energy_released_eV": {"HSE06": 2.46, "DD-r²SCAN": 3.07, "HISS": 3.01, "r²SCAN": 1.71}, "barrier_rests_on_an_extended_curve_in": "r²SCAN", "barrier_on_the_curves_eV": {"DD-r²SCAN": "not found, as the level stops moving", "r²SCAN": 0.0}, "Marcus's_barrier_eV": {"HSE06": 0.09, "DD-r²SCAN": 0.25, "HISS": 0.2, "r²SCAN": 0.0}, "emitted_light_eV": {"HSE06": 0.54, "DD-r²SCAN": 1.07, "HISS": 0.95}, "its_width_at_0_K_eV": {"HSE06": 0.39, "DD-r²SCAN": 0.39, "HISS": 0.4}, "absorbed_light_that_frees_the_carrier_eV": {"HSE06": 3.92, "DD-r²SCAN": 4.55, "HISS": 4.58, "r²SCAN": 3.05}, "doubts_on_the_cross_section": "With the coupling at Zr_Hf–Cu_i(+1) instead, HSE06 gives 1.5e-20 cm².", "direct_multiphonon_cross_section_at_300_K_cm²": {"HSE06": 3.6e-19, "HISS": 1.4e-21, "r²SCAN": 1.6e-17}, "its_range_among_the_hybrids_in_decades": 2.4, "in_HSE06": {"coupling_eV_per_u½Å": 0.0053, "coupling_taken_at": "Zr_Hf–Cu_i(+2)", "Sommerfeld_factor_at_300_K": 0.0014, "coefficient_at_300_K_cm³_per_s": 2.4e-12, "cross_section_cm²": {"150 K": 3.6e-20, "450 K": 1.3e-18}, "its_activation_energy_near_300_K_eV": 0.08}}, "agreement_between_methods": {"the_level_lies": {"in the gap's lower half": "HSE06, DD-r²SCAN, HISS and r²SCAN"}, "the_lower_barrier_on_the_curves_is": {"the hole's": "HSE06, HISS and r²SCAN"}, "the_electron's_capture_is": {"inverted": "HSE06, DD-r²SCAN, HISS and r²SCAN"}, "the_hole's_capture_is": {"inverted": "HSE06, DD-r²SCAN and HISS", "not inverted": "r²SCAN"}, "range_of_λ_among_the_hybrids_as_percent_of_its_mean": 7}, "atoms_in_HSE06": {"orbital_that_takes_the_carrier": "By Löwdin's projections at x = 0.5 and one k-point, which can make like atoms differ, it has 59% on Cu1 (mostly d), 10% on O1 (mostly p), 10% on O4 (mostly p), 8% on O2 (mostly p) and 6% on O3 (mostly p), and 1% on the half of the atoms that is furthest from the defect.", "bonds_and_near_distances_that_change_most_Å_from_+2_to_+1": ["O12–Cu1 3.371 → 2.467", "O11–Cu1 2.631 → 1.986", "O3–Cu1 1.909 → 2.529", "Hf3–Cu1 3.285 → 2.711", "O2–Cu1 1.901 → 2.474", "Hf1–Cu1 2.549 → 2.667"], "columns": "atom | place at x = 0, in Å from the defect's middle | move to x = 1, in Å | moments at x = 0 and 1, in μB | Bader charges likewise", "nearest_atoms": ["Zr1 | -0.40 0.09 -1.85 | -0.02 0.03 0.00 | 0.01 0.00 | 2.75 2.74", "Cu1 | 0.40 -0.09 1.85 | 0.66 0.32 0.59 | 0.64 0.00 | 1.09 0.63", "O1 | -0.10 1.56 2.66 | -0.08 0.17 0.08 | 0.08 0.00 | -1.32 -1.35", "O2 | 0.89 -1.74 1.04 | 0.01 -0.06 -0.01 | 0.08 0.00 | -1.32 -1.35", "O3 | 0.39 0.74 0.13 | -0.02 0.04 -0.06 | 0.08 0.00 | -1.32 -1.36", "O4 | 0.40 -0.92 3.57 | -0.05 -0.13 0.11 | 0.08 0.00 | -1.33 -1.33", "O5 | 0.76 1.62 -2.53 | 0.00 0.00 -0.04 | 0.00 0.00 | -1.35 -1.35", "O6 | 1.37 -0.97 -1.58 | -0.04 -0.01 -0.03 | 0.00 0.00 | -1.35 -1.35", "O7 | -1.06 -1.36 -3.25 | -0.01 0.00 -0.02 | 0.00 0.00 | -1.40 -1.40", "O8 | -1.93 1.25 -0.84 | -0.04 0.00 -0.02 | 0.00 0.00 | -1.40 -1.40", "O9 | -1.48 -1.43 -0.62 | -0.01 0.01 -0.02 | 0.00 0.00 | -1.40 -1.40", "O10 | -1.55 1.16 -3.47 | 0.00 0.01 -0.01 | 0.00 0.00 | -1.40 -1.40", "Hf1 | -1.51 0.14 3.53 | 0.09 -0.02 -0.10 | 0.00 0.00 | 2.72 2.73", "Hf2 | 2.30 -0.32 0.17 | -0.17 -0.04 0.02 | 0.00 0.00 | 2.72 2.72", "O11 | 2.72 1.14 1.70 | -0.04 -0.01 0.02 | 0.00 0.00 | -1.41 -1.38", "Hf3 | 1.65 2.74 2.94 | -0.03 0.08 0.03 | 0.00 0.00 | 2.77 2.73", "O12 | 2.27 1.24 4.32 | -0.01 0.02 0.01 | 0.00 0.00 | -1.41 -1.42"]}, "curves_in_HSE06": {"columns": "x | Q in u½Å | the cell's energy in eV above its own minimum, of Zr_Hf–Cu_i(+2) | of Zr_Hf–Cu_i(+1). Brackets mark a point that the curve leaves out, as one charge's electrons are changing their state there or before it, and a dash one that wasn't obtained.", "points": ["-0.79 | -6.74 | 2.499 | 4.000", "-0.56 | -4.76 | 1.366 | 3.001", "-0.37 | -3.13 | 0.604 | 2.245", "-0.19 | -1.67 | 0.167 | 1.679", "0.00 | 0.00 | 0.000 | 1.180", "0.12 | 1.07 | 0.060 | 0.926", "0.25 | 2.14 | 0.220 | 0.711", "0.38 | 3.22 | 0.450 | 0.527", "0.50 | 4.29 | 0.717 | 0.368", "0.62 | 5.36 | 0.990 | 0.230", "0.75 | 6.43 | 1.241 | 0.115", "0.88 | 7.50 | 1.452 | 0.032", "1.00 | 8.58 | 1.630 | 0.000", "1.27 | 10.87 | 2.104 | 0.206", "1.44 | 12.38 | 2.642 | 0.638", "1.63 | 13.96 | (3.498) | 1.441", "1.80 | 15.47 | – | 2.663"]}, "host_crystal": {"primitive_cell_Å": ["5.1136 0.0000 -0.0068", "0.0000 5.1816 0.0000", "-0.8647 0.0000 5.2237"], "supercell_matrix": [[-1, 2, -1], [1, 2, 1], [2, -1, -1]], "nearest_image_Å": 12.4, "means_over_directions_in_r²SCAN": {"optical_permittivity": 4.55, "static_permittivity": 17.6, "mean_longitudinal_optical_phonon_meV": 83}, "masses_of_one_band_and_valley_in_HSE06": {"electron": {"density_of_states": 1.6, "harmonic_mean": 1.3}, "hole": {"density_of_states": 3.1, "harmonic_mean": 2.7}}}, "notes_on_the_results": {"notes_with_values_in_HSE06_unless_they_name_another_method": ["In Zr_Hf–Cu_i(+1) the parts have moved apart.", "In HSE06, DD-r²SCAN, HISS and r²SCAN an atom moves by over 0.6 Å, so one straight vibration describes the change only roughly.", "In DD-r²SCAN the level stops moving along the line before it reaches the valence band. An excited state, which an extended curve may follow, or other motions could still take it there, so this doesn't show that holes are captured slowly.", "In DD-r²SCAN the bound on the electron's barrier holds only on this straight line. Two parabolas with the mean relaxation energy would cross at under half that height, so a bent path may be far lower."]}, "run_times": ["HSE06 relaxation and search for lower electronic states in our DFT code, 3 runs (145 atoms): 36 to 38 s each on one H100.", "HSE06 in our DFT code: both charges' relaxations, the points of both curves, and the searches for lower electronic states (145 atoms): 308 s on one H100.", "HSE06 relaxation of the perfect supercell, and band edges in the primitive cell, in our DFT code (144 atoms): 19 s on one H200.", "HSE06 electron–phonon couplings with the band edges in our DFT code (145 atoms): 184 s on one H100.", "DD-r²SCAN in our DFT code: both charges' relaxations, the points of both curves, and the searches for lower electronic states (145 atoms): 349 s on one H100.", "DD-r²SCAN relaxation of the perfect supercell, and band edges in the primitive cell, in our DFT code (144 atoms): 17 s on one H200.", "HISS in our DFT code: both charges' relaxations, the points of both curves, and the searches for lower electronic states (145 atoms): 354 s on one H100.", "HISS relaxation of the perfect supercell, and band edges in the primitive cell, in our DFT code (144 atoms): 49 s on one H200.", "r²SCAN in our DFT code: both charges' relaxations, the points of both curves, and the searches for lower electronic states (145 atoms): 1,990 s on 32 vCPUs (AMD EPYC 9755).", "r²SCAN relaxation of the perfect supercell, and band edges in the primitive cell, in our DFT code (144 atoms): 20 s on 32 vCPUs (AMD EPYC)."]}